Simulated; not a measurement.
{"material": "amorphous In₂O₃", "defect": "Nb in place of In", "method": "These results are calculated by density functional theory, in the hybrid HSE06 unless a key names another functional. The film is modelled by 6 periodic cells, with no surface, which were chosen from 8 for a low energy and a wide gap. First the learned potential PET-MAD-S 1.6 quenched them from the melt at about 60 K/ps, with springs to keep hot anions from pairing. r²SCAN then aged each by keeping whichever of over 100 local disturbances lowered it, and r²SCAN+rVV10 relaxed it to zero stress. Plain r²SCAN then relaxed its atoms once more. Each site is a random In atom of a cell. The film only relaxes about the defect, and isn't melted or annealed with it, so an impurity that was there during growth may be bonded otherwise. Our plane-wave PAW DFT code relaxed each charge at fixed volume and spin, first in r²SCAN (500 eV) from distorted starts and from the neighbouring charges' structures, and then in HSE06 (450 eV) from the best of those, at the k-point (¼, ¼, ¼), with Γ too for the band edges. Spin–orbit coupling and zero-point motion are left out. Charged cells have Kumagai and Oba's correction, and vertical levels that of Gake et al., both in our own code, with the film's dielectric constants from perturbation theory in r²SCAN, at Γ in one to three of its cells.", "known_error": "In our tests, mostly on vacancies, H and main-group guests in oxides and nitrides, a site's thermodynamic level in HSE06 moved by 0.05 eV in VASP at the same structures (root mean square), by 0.2 in a cell four times as large, and by 0.2 with 60% more starts, which moved a mean of six sites by 0.1. Most hardly moved, and a few by 1 eV or more. Those starts moved HSE06's vertical levels by 0.4 eV, and formation energies in both HSE06 and r²SCAN by 0.2, apart from two sites in Si₃N₄. Where we compared them, HSE06's gaps of such cells lay from about 1.5 eV under measured ones (SiO₂ and AlN) to about 1 over (Nb₂O₅), so whether a level near an edge is in a real film's gap isn't settled.", "check_against_measurements": "In HSE06, eleven vertical levels in amorphous oxides were 0.9 eV from measured absorption, photoemission and detrapping energies (root mean square), which misses our bar of 0.6, though an absorption also has the attraction that these leave out. The error in a change was 1.2 eV, against 2.1 for predicting none. HSE06's thermodynamic levels in two silicate glasses failed against redox potentials in melts: under 80% of pairs were in order, and changes were worse than predicting none. A melt compensates each charge and these cells don't, and the errors follow the defect's charge, by about 1 eV for each unit.", "definitions": "A level is the Fermi level at which two relaxed charges are equal in energy, whatever barrier lies between them. A vertical level keeps the atoms of its first charge, and has no attraction between electron and hole. Each method's edges are its own highest filled and lowest empty levels of the same cell with nothing added. They can be tail states, and they and the film's own traps can lie on the miscoordinated atoms that a fast quench leaves. U is the level at which a charge gains an electron less that at which it loses one. It is given only at sites where every carrier is on or beside the defect, and the spin on the Nb changes in both steps with no bond between anions made or broken, so its mean needn't be the difference of the mean levels. A carrier counts as spread if under about half of it lies in a sphere of 15 atoms' volume. So small a cell can't hold a shallow, hydrogen-like state. A state with no unpaired electron is spin-restricted. Each method has its own state of each charge, which is the lowest that it found, except that one with a spread carrier has to be 0.7 eV lower to count, and one with a carrier trapped elsewhere 0.5 eV. Charges that weren't tried can be lower, as the film itself can trap further carriers. A bond is any contact within 0.45 Å of the covalent radii's sum that no third atom bridges at over 80°. Formation energies have the Fermi level at the method's own valence edge, and exchange atoms with bcc Nb and tetragonal In. They leave out what the glass itself gained, where undoing the defect shows a gain. If the Nb held all the change, its formal valence would be the charge plus 3. An atom's spin or share is that in its Voronoi cell.", "charges_tried": ["+2", "+1", "0", "−1"], "site": "1 of 6", "place_angstrom": [10.43, 6.89, 0.0], "bonds_of_the_In_that_was_there_in_r2scan": "O at 2.03, O at 2.10, O at 2.12, O at 2.19, O at 2.27 Å", "the_host_cells_atoms_by_number_of_bonds_in_r2scan": {"In": {"5": 13, "6": 28, "7": 1}, "O": {"3": 12, "4": 51}}, "structure_before_relaxing_made_from_the_r2scan_host": {"lattice_angstrom": [[11.032, 0.12, -0.12], [0.121, 11.403, -0.137], [-0.122, -0.139, 10.785]], "positions_angstrom": {"In1": [1.84, 6.7, 9.29], "In2": [9.65, 4.87, 6.31], "In3": [7.88, 2.33, 7.94], "In4": [6.54, 10.0, 7.52], "In5": [6.27, 4.1, 5.9], "In6": [9.14, 10.82, 5.7], "In7": [10.49, 5.0, 2.98], "In8": [1.48, 9.78, 8.03], "In9": [4.71, 3.44, 9.56], "In10": [9.07, 2.32, 4.21], "In11": [7.63, 8.54, 10.56], "In12": [1.3, 7.07, 5.53], "In13": [3.9, 9.38, 10.35], "In14": [7.4, 5.58, 8.67], "In15": [5.98, 8.79, 2.44], "In16": [9.4, 11.39, 9.0], "In17": [6.09, 0.4, -0.04], "In18": [8.51, 10.86, 2.52], "In19": [4.2, 5.75, 4.13], "In20": [5.63, 0.68, 4.68], "In21": [3.38, 11.33, 2.55], "In22": [8.11, 2.72, 0.98], "In23": [0.84, 10.87, 4.02], "In24": [10.73, 3.53, 9.24], "In25": [0.56, 1.65, 6.93], "In26": [2.47, 4.25, 6.71], "In27": [9.64, 7.98, 3.02], "In28": [0.61, 9.61, 0.47], "In29": [5.18, 3.11, 2.17], "In30": [4.46, 6.92, 7.6], "In31": [0.08, 1.75, 1.26], "In32": [7.37, 5.61, 2.56], "In33": [3.83, 9.44, 5.34], "In34": [2.07, 2.82, 3.87], "In35": [2.38, 7.63, 2.38], "In36": [2.73, 0.99, 10.05], "In37": [7.23, 7.51, 5.22], "In38": [3.84, 1.33, 7.13], "In39": [9.63, 8.28, 7.76], "In40": [2.28, 4.39, 0.65], "In41": [5.04, 6.34, 0.45], "O42": [11.32, 8.32, 9.04], "O43": [1.25, 2.34, 10.48], "O44": [8.19, 3.18, 5.94], "O45": [7.68, 1.35, 9.94], "O46": [2.03, 0.44, 7.96], "O47": [2.35, 4.81, 4.66], "O48": [10.49, 6.82, 6.45], "O49": [4.59, 5.3, 6.25], "O50": [3.22, 8.25, 8.75], "O51": [1.77, 9.74, 2.3], "O52": [2.76, 11.08, 4.61], "O53": [3.21, 3.07, 8.21], "O54": [5.43, 2.2, 6.05], "O55": [7.74, 0.29, 7.35], "O56": [4.25, 8.27, 1.21], "O57": [9.4, 1.28, 2.34], "O58": [3.17, 7.62, 4.33], "O59": [4.07, -0.02, 0.77], "O60": [2.27, 2.23, 5.83], "O61": [5.77, 9.8, 9.49], "O62": [5.76, 6.7, 9.25], "O63": [0.51, 6.91, 3.53], "O64": [2.31, 6.27, 7.27], "O65": [6.32, 3.76, 8.32], "O66": [4.71, 1.2, 9.24], "O67": [3.56, 5.47, -0.8], "O68": [9.75, 8.83, 0.98], "O69": [7.11, 10.25, 1.09], "O70": [8.75, 7.01, 9.4], "O71": [9.45, 6.16, 1.63], "O72": [8.15, 9.0, 6.35], "O73": [1.39, 7.55, 0.58], "O74": [6.29, 4.51, 0.84], "O75": [9.89, 3.36, 0.29], "O76": [3.86, 2.96, 0.55], "O77": [7.71, 0.51, 4.41], "O78": [5.44, 8.33, 6.4], "O79": [8.49, 3.82, 2.78], "O80": [10.48, 10.32, 7.35], "O81": [6.51, 1.6, 1.68], "O82": [0.45, 3.77, 7.38], "O83": [7.8, 9.0, 3.48], "O84": [1.85, 9.01, 6.16], "O85": [5.81, 4.33, 3.77], "O86": [10.61, 3.81, 4.65], "O87": [10.48, 0.92, 5.24], "O88": [7.49, 5.86, 6.55], "O89": [0.61, 5.17, 10.15], "O90": [10.02, 1.73, 8.23], "O91": [4.06, 1.83, 3.42], "O92": [5.01, 10.98, 6.34], "O93": [8.71, 6.36, 4.12], "O94": [8.34, 9.6, 8.96], "O95": [6.86, 7.3, 1.11], "O96": [2.03, 10.34, 10.03], "O97": [5.9, 6.99, 3.65], "O98": [10.11, 9.96, 3.85], "O99": [1.35, 1.07, 2.79], "O100": [1.04, 3.75, 2.24], "O101": [5.05, 10.3, 3.54], "O102": [3.52, 5.69, 2.01], "O103": [8.98, 4.29, 8.34], "O104": [10.66, 11.5, -0.05], "Nb105": [10.43, 6.89, 0.0]}}, "gap_in_hse06_ev": 2.2, "gap_in_r2scan_ev": 1.18, "levels": [{"charges": "+2/+1", "above_valence_edge_in_hse06_ev": null, "below_conduction_edge_in_hse06_ev": null, "notes_on_hse06": ["Here there is no value, as a carrier is spread over the cell at charge +1."]}, {"charges": "+1/0", "above_valence_edge_in_hse06_ev": null, "below_conduction_edge_in_hse06_ev": null, "notes_on_hse06": ["Here there is no value, as a carrier is spread over the cell at charge +1 and 0."]}, {"charges": "0/−1", "above_valence_edge_in_hse06_ev": null, "below_conduction_edge_in_hse06_ev": null, "notes_on_hse06": ["Here there is no value, as a carrier is spread over the cell at charge 0 and −1."]}], "states_in_hse06": [{"charge": "+2", "unpaired_electrons": 0, "lowest_of_the_charges_tried_at_fermi_levels": "throughout the gap", "formation_energy_in_r2scan_ev": -6.68, "correction_included_in_hse06_ev": 0.47, "bonds_of_the_added_Nb": "O at 1.77, O at 1.92, O at 1.97, O at 2.03, O at 2.09, O at 2.39 Å", "unpaired_electrons_tried_in_either_method": [0], "starts": {"HSE06": 1, "r²SCAN": 6}, "largest_force_ev_per_angstrom": 0.032, "relaxed_positions_of_atoms_that_moved_over_0.15_angstrom": {"In11": [7.29, 8.45, 10.35], "In18": [8.36, 10.98, 2.52], "In27": [9.71, 8.14, 3.08], "O62": [5.91, 6.8, 9.25], "O68": [9.98, 8.58, 0.98], "O70": [8.9, 6.91, 9.48], "O71": [9.76, 5.94, 1.25], "O93": [8.75, 6.44, 3.83]}}, {"charge": "+1", "unpaired_electrons": 1, "carriers": "some spread over the cell", "bonds_of_the_added_Nb": "O at 1.78, O at 1.92, O at 1.97, O at 2.03, O at 2.09, O at 2.38 Å", "atoms_with_most_spin": [{"atom": "In9", "spin": 0.02, "from_the_added_atom_angstrom": 6.5, "bonds": "O at 2.03, O at 2.06, O at 2.12, O at 2.23, O at 2.34 Å"}], "unpaired_electrons_tried_in_either_method": [1], "starts": {"HSE06": 2, "r²SCAN": 7}, "largest_force_ev_per_angstrom": 0.03, "relaxed_positions_of_atoms_that_moved_over_0.15_angstrom": {"In11": [7.28, 8.45, 10.35], "In18": [8.36, 10.99, 2.52], "In27": [9.71, 8.15, 3.09], "O62": [5.9, 6.81, 9.25], "O68": [9.98, 8.59, 0.99], "O70": [8.9, 6.91, 9.48], "O71": [9.75, 5.95, 1.25], "O93": [8.76, 6.44, 3.84]}}, {"charge": "0", "unpaired_electrons": 0, "carriers": "some spread over the cell", "bonds_of_the_added_Nb": "O at 1.77, O at 1.92, O at 1.98, O at 2.02, O at 2.09, O at 2.39 Å", "unpaired_electrons_tried_in_either_method": [0, 2], "starts": {"HSE06": 2, "r²SCAN": 10}, "largest_force_ev_per_angstrom": 0.015, "relaxed_positions_of_atoms_that_moved_over_0.15_angstrom": {"In11": [7.28, 8.45, 10.35], "In18": [8.35, 11.0, 2.51], "In27": [9.71, 8.15, 3.08], "O62": [5.9, 6.81, 9.26], "O68": [9.97, 8.59, 0.98], "O70": [8.9, 6.91, 9.48], "O71": [9.75, 5.94, 1.25], "O93": [8.76, 6.44, 3.84]}}, {"charge": "−1", "unpaired_electrons": 1, "carriers": "some spread over the cell", "bonds_of_the_added_Nb": "O at 1.79, O at 2.06, O at 2.08, O at 2.09, O at 2.14, O at 2.41 Å", "atoms_with_most_spin": [{"atom": "Nb105", "spin": 0.77}], "unpaired_electrons_tried_in_either_method": [1, 3], "starts": {"HSE06": 2, "r²SCAN": 10}, "largest_force_ev_per_angstrom": 0.01, "relaxed_positions_of_atoms_that_moved_over_0.15_angstrom": {"In18": [8.38, 10.99, 2.54], "In27": [9.67, 8.13, 3.01], "O71": [9.71, 5.96, 1.3], "O93": [8.75, 6.45, 3.86]}}]}